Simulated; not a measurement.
{"material": "amorphous Sn₈₀Ge₁₄Zn₆ oxide", "nominal_atomic_percent": {"Ge": 4.76, "O": 65.99, "Sn": 27.21, "Zn": 2.04}, "how_its_cells_were_made": "The learned potential PET-MAD-S 1.6 cooled 6 melts of about 100 atoms (starting temperature 3200 to 3600 K) at 70 to 78 K/ps, with its pressure corrected to DFT's, to 45% of their starting temperature, and then to 300 K in a few ps. VASP, in r²SCAN+rVV10 without spin, then relaxed each glass's atoms and volume at 0 K. Springs kept the hot anions from pairing. So fast a quench leaves more disorder than a real glass has, and the composition may really crystallise or unmix.", "cell": "Number 1 of 6. One cell's values scatter about the glass's.", "atoms_in_the_cell": {"Ge": 5, "O": 66, "Sn": 27, "Zn": 2}, "structure": {"method": "A learned potential's quench, last relaxed in r²SCAN+rVV10 by our DFT code.", "cubic_cell_side_angstrom": 10.814, "positions_angstrom": {"Ge": [[7.0, 2.69, 7.41], [9.39, 4.95, 9.35], [9.67, 3.86, 1.46], [0.48, 5.81, 5.18], [3.48, 3.67, 6.07]], "O": [[2.07, 1.01, 0.76], [2.67, 3.92, 10.22], [10.38, 9.49, 6.01], [10.69, 8.88, 0.59], [7.43, 6.08, 4.95], [2.1, 10.67, 7.77], [1.68, 5.59, 3.84], [9.02, 5.37, 2.15], [0.57, 3.84, 1.48], [10.14, 10.11, 3.29], [10.1, 0.87, 1.27], [2.6, 2.83, 7.55], [10.67, 0.44, 9.54], [10.08, 6.28, 10.5], [9.84, 6.77, 5.28], [10.74, 3.84, 8.97], [2.31, 9.39, 2.48], [8.66, 2.91, 2.59], [0.87, 1.56, 3.44], [8.79, 2.21, 7.61], [3.3, 7.77, 4.23], [6.13, 3.27, 3.73], [7.89, 10.35, 1.49], [8.19, 9.89, 7.49], [5.32, 9.78, 10.79], [0.5, 4.74, 6.62], [4.23, 2.09, 5.79], [1.77, 6.78, 0.79], [6.93, 1.29, 6.26], [7.17, 7.47, 7.54], [4.87, 4.2, 0.75], [3.72, 6.14, 2.08], [2.0, 3.16, 5.15], [3.75, 1.18, 9.68], [5.95, 2.31, 8.72], [8.52, 4.0, 5.71], [4.39, 0.58, 3.11], [4.13, 4.94, 4.81], [3.27, 3.16, 2.43], [5.58, 1.47, 0.77], [7.68, 8.91, 4.95], [8.3, 7.93, 2.74], [6.17, 4.1, 6.72], [2.01, 6.24, 9.15], [9.44, 6.22, 7.95], [5.43, 7.59, 5.58], [5.52, 9.86, 8.25], [2.22, 10.23, 5.24], [4.71, 6.89, 9.99], [3.4, 8.21, 7.42], [0.09, 7.52, 2.92], [1.55, 7.12, 6.0], [7.83, 4.51, 8.64], [8.98, 3.66, 10.7], [7.95, 0.73, 9.81], [2.44, 9.16, 10.04], [3.39, 5.14, 7.16], [5.37, 8.87, 2.86], [5.16, 10.3, 5.41], [0.17, 8.52, 8.39], [9.23, 1.47, 4.83], [6.97, 0.59, 3.44], [0.24, 1.47, 6.72], [10.52, 4.21, 4.2], [8.48, 8.52, 10.14], [6.39, 5.75, 2.75]], "Sn": [[4.75, 4.55, 2.83], [8.96, 8.14, 8.26], [8.86, 0.86, 2.93], [2.1, 7.27, 2.7], [9.55, 7.24, 1.4], [3.75, 2.45, 0.49], [1.5, 9.05, 6.77], [0.96, 7.69, 10.04], [5.9, 0.62, 9.67], [5.68, 1.42, 4.68], [4.29, 8.65, 9.3], [6.55, 7.51, 3.79], [9.62, 8.49, 4.34], [1.45, 3.46, 3.25], [1.76, 4.41, 8.38], [7.83, 4.47, 3.79], [1.9, 0.33, 9.66], [9.2, 10.32, 10.77], [9.29, 0.43, 6.54], [5.9, 10.56, 1.84], [10.31, 3.08, 5.86], [0.98, 0.07, 2.22], [3.75, 9.72, 4.05], [3.63, 6.73, 5.95], [6.39, 9.18, 6.54], [3.48, 5.66, 0.09], [7.61, 5.54, 6.88]], "Zn": [[9.52, 2.11, 9.45], [2.22, 1.22, 6.26]]}}, "density": {"method": "The volume that VASP's r²SCAN+rVV10 gave after the learned potential's quench.", "known_error": "It was 4% from the measured density (root mean square) in 45 oxide glasses and dense films.", "g_per_cm3": 6.24}, "thermal_conductivity": {"method": "Calculated by the harmonic theory of Allen and Feldman, in r²SCAN+rVV10 without spin, by our plane-wave PAW DFT code. That relaxed the cell's atoms again at its volume, to 0.003 eV/Å, and found its force constants by perturbation theory, at 500 eV and Γ. They were interpolated to 4×4×4 wavevectors, with the long-ranged forces of the Born charges. A mode's diffusivity sums its couplings to the others by the heat flux, and we gave that sum's delta function a Gaussian's standard deviation of 1.1 meV, which is four spacings of the lower half of the modes. The modes have Bose–Einstein statistics, and the structure is frozen at every temperature. Anharmonicity, the long free paths of sound waves, any electrons' heat and a film's interfaces are left out.", "known_error": "It usually reads low, and it failed its check on films. For about 55 bulk oxide glasses at room temperature, it gave a median 0.8 of the measured value, and 0.65 to 1.1 for eight in ten. About a quarter of those were measured as diffusivities, which we multiplied by our own heat capacities. For 19 oxide and nitride films the median was 0.8 too, but that range was 0.5 to 1.6, and it predicted the changes between one laboratory's films no better than assuming none. In–Zn and In–Ga–Zn oxides read 0.45 to 0.75, and no oxide of Hf or Zr could be checked. Other temperatures are nearly unchecked, and the cold values can be much lower still, as Si₃N₄'s was at 100 K.", "at_300_k_w_per_m_k": 0.798, "along_x_y_and_z_at_300_k_w_per_m_k": [0.755, 0.853, 0.787], "by_temperature_w_per_m_k": {"100 K": 0.421, "150 K": 0.569, "200 K": 0.673, "250 K": 0.746, "300 K": 0.798, "400 K": 0.862, "500 K": 0.898, "600 K": 0.919}}, "dielectric_response": {"method": "Perturbation theory in r²SCAN+rVV10 by our DFT code, on a shifted 2×2×2 mesh, with the ions' part from the harmonic modes at Γ. One soft mode can dominate that part in a cell.", "known_error": "These weren't themselves checked against measurements. In 356 oxide cells both constants were a median 2% above those of a method in VASP, whose static constant erred by about 25% against measured oxides. That one was 1.6 to 1.8 times too high for five of nine films with much La or Zr, and only 0.4 to 0.6 of the four highest measured constants, those of Nb₂O₅, SrTa₂O₆, LaLuO₃ and a bismuth borate.", "electronic_dielectric_constant": 4.16, "static_dielectric_constant": 13.2, "mean_born_charges_e": {"Ge": 3.65, "O": -2.03, "Sn": 4.1, "Zn": 2.41}}, "run_times": ["r²SCAN+rVV10 relaxation, perturbation theory with a field and Allen–Feldman sums in our DFT code (100 atoms): 751 s on 16 vCPUs (AMD EPYC)."]}